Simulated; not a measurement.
{"formula": "AgBiP2Se6", "space_group": "R-3", "property": "an insulator's quasiparticle gap, as photoemission measures it", "method": {"name": "G₀W₀, starting from the crystal as relaxed in r²SCAN+rVV10", "program": "dft", "settings": {"start": "r²SCAN"}, "as_run": ["G₀W₀ from r²SCAN, by the DFT code, on the structure that r²SCAN+rVV10 relaxed in the DFT code, with the screening's full dependence on frequency and without spin–orbit coupling or phonons."], "by_quantity": ["band gap, least direct gap: G₀W₀ from r²SCAN"], "in_general": "One step of many-body perturbation theory corrects a starting functional's band edges for screened exchange and correlation. Excitons, phonons and spin–orbit coupling, which usually lower absorption edges, are left out. Started from r²SCAN it averaged 0.1 eV above 24 simple solids' measured gaps, and started from HSE06 0.3, scattering by 0.2. From r²SCAN, shallow filled d levels left gaps too narrow, by 1.4 eV in CuCl and 0.5 in ZnO, probably partly because our basis is incomplete. The DFT code calculates the quasiparticle levels. Our own scripts extrapolate them in plane waves and k-points, interpolate the corrections onto the crystal's denser bands, and for heavy atoms may estimate spin–orbit coupling from its effect in r²SCAN."}, "notes": ["G₀W₀ from r²SCAN, by the DFT code, on the structure that r²SCAN+rVV10 relaxed in the DFT code, with the screening's full dependence on frequency and without spin–orbit coupling or phonons."], "structure": {"cell": {"a": 6.665, "c": 40.044}, "sites": [["Ag", "6c", 0, 0, 0.0932], ["Bi", "6c", 0, 0, 0.4125], ["P", "6c", 0, 0, 0.2223], ["P", "6c", 0, 0, 0.2789], ["Se", "18f", 0.0009, 0.3746, 0.6274], ["Se", "18f", 0.0113, 0.6475, 0.8716]], "relaxed_in": "r²SCAN+rVV10", "starting_structure": "a measured one from the Crystallography Open Database"}, "values": {"band_gap_by_G₀W₀_from_r²SCAN_in_eV": 2.22, "least_direct_gap_by_G₀W₀_from_r²SCAN_in_eV": 2.25, "excess_of_the_least_direct_gap_over_the_band_gap_by_G₀W₀_from_r²SCAN_in_eV": 0.04}, "notes_on_the_results": {"notes": ["Band gap by G₀W₀: 2.22 eV, indirect, from a point near k = (0.03, 0.13, 0) to Γ. At their nearest, the two edges' k-points lie 0.17 Å⁻¹ apart. The least direct gap is 2.25 eV, at Γ. Here k is in the reciprocal axes of the conventional cell.", "In r²SCAN without rVV10, G₀W₀'s two edge states lie 1.66 eV apart. With bare exact exchange in place of r²SCAN's exchange and correlation they would lie 7.2 eV apart, so screening takes back 5.0 eV. The quasiparticles' weights Z are 0.76 at the top and 0.78 at the bottom.", "Convergence: 16 k-points, with the screening and the empty bands cut off at 100 eV, give an unconverged 2.16 eV. Extrapolating the mesh, from 4 and 16 points, changes that by +0.01 eV. Extrapolating the basis, by runs with harder PAW files and cutoffs of up to 260 eV on a coarser mesh, and by a remainder that is fitted to higher cutoffs in small cells, changes it by +0.05 eV. The numerical error is about ±0.06 eV, mostly from the basis."], "on_the_method": {"caveats": ["The numerical error is about ±0.06 eV, mostly from the basis."], "uncertainty_of_the_calculation": {"band gap": "0.06 eV"}}}, "run_times": {"this_calculation": ["G₀W₀@r²SCAN quasiparticle energies with their ground state, 3 runs (20 atoms): from 18 s (1 k-point, 1,306 bands, 100 eV screening cutoff) to 35 s (4 k-points, 1,306 bands, 100 eV screening cutoff) on 4 vCPUs (AMD EPYC), summing to 82 s.", "G₀W₀@r²SCAN quasiparticle energies with their ground state, 2 runs (20 atoms): 47 s (16 k-points, 1,306 bands, 100 eV screening cutoff) and 55 s (1 k-point, 5,036 bands, 260 eV screening cutoff) on 60 vCPUs (AMD EPYC).", "G₀W₀@r²SCAN quasiparticle energies with their ground state (20 atoms, 1 k-point, 2,619 bands, 165 eV screening cutoff): 17 s on 16 vCPUs (AMD EPYC).", "r²SCAN+rVV10 single point with band energies, 2 runs (20 atoms, 25 k-points, bands at 2 k-points): 8 to 9 s each on 4 vCPUs (AMD EPYC).", "r²SCAN single point (20 atoms, 25 k-points): 11 s on 4 vCPUs (AMD EPYC).", "r²SCAN single point (20 atoms, 98 k-points): 10 s on 16 vCPUs (AMD EPYC).", "r²SCAN single point with band energies, 3 runs (20 atoms, 25 k-points): from 8 s (bands at 19 k-points) to 10 s (bands at 41 k-points) on 16 vCPUs (AMD EPYC), summing to 27 s.", "r²SCAN single point with band energies (20 atoms, 25 k-points, bands at 2 k-points): 8 s on 4 vCPUs (AMD EPYC).", "r²SCAN+SOC single point with band energies (20 atoms, 25 k-points, with a search for the band edges over many further k-points): 20 s on 16 vCPUs (AMD EPYC).", "Together these used 2.2 vCPU-hours."]}}